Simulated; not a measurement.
{"formula": "Sc2Ir5P2", "space_group": "P4/mmm", "property": "electron–phonon coupling and superconductivity", "method": {"name": "Harmonic phonons and their coupling to the electrons by linear response in r²SCAN, without spin–orbit coupling, and then the isotropic Eliashberg equations, with an assumed μ* of 0.13, the conventional value (arXiv:cond-mat/9604124), which we take at the phonons' root mean square energy", "program": "dft", "known_error": "In our tests on 39 superconductors it gave 0.3 to 5.5 times the measured transition temperature, and typically 1.3 times, on 20 its λ was typically 1.5 times the value inferred from experiment, and a few metals that hardly superconduct, or don't, got transitions of up to 12 K."}, "notes": ["The mesh of phonons stands for a supercell 11 Å wide. The electrons' smearing of 0.4 eV, with which the phonons were calculated, can hide a weak charge-density wave. For the sums over the Fermi surface, the phonons and their coupling were interpolated onto a much denser mesh.", "Spin–orbit coupling is left out, which may matter with Ir.", "A transition temperature of zero means that none was found down to 0.1 K."], "caution": "Some of these results are doubtful; see the notes after them.", "values": {"electron_phonon_coupling_lambda": 0.24, "lambda_by_the_element_that_moves": {"Sc": 0.04, "Ir": 0.16, "P": 0.04}, "three_lowest_branches_share_of_lambda_percent": 15, "most_strongly_coupled_share_of_the_zone_that_gives_half_of_lambda_percent": 46, "superconducting_temperature_K": 0.0, "superconducting_temperature_at_other_mu_star_K": {"0.10": 0, "0.16": 0}, "superconducting_temperature_anisotropic_K": 0.0, "sommerfeld_coefficient_with_phonon_enhancement_mJ_per_K2_per_mol_of_formula_units": 8.2, "states_of_both_spins_at_fermi_level_per_eV_per_atom": 0.31, "plasma_energy_eV": 3.4, "root_mean_square_fermi_speed_1e6_m_per_s": 0.46, "coupling_weighted_logarithmic_mean_phonon_energy_meV": 19, "coupling_weighted_root_mean_square_phonon_energy_meV": 26, "lambda_times_mean_square_phonon_energy_meV2": 160, "phonon_energy_below_which_half_of_lambda_lies_meV": 17, "highest_phonon_energy_meV": 62}, "structure": {"cell": {"a": 4.006, "c": 8.431}, "sites": [["Sc", "1a", 0, 0, 0], ["Sc", "1b", 0, 0, 0.5], ["Ir", "1c", 0.5, 0.5, 0], ["Ir", "4i", 0, 0.5, 0.2374], ["P", "2h", 0.5, 0.5, 0.3689]], "relaxed_in": "r²SCAN", "starting_structure": "a calculated one from the Alexandria database"}, "ground_state": {"method": "r²SCAN", "program": "dft", "energy_above_hull_meV_per_atom": 0, "magnetic_order": "none"}, "notes_on_the_results": {"notes": ["With an eighth of the points on the mesh for the Fermi surface, λ comes out 2% higher. The full mesh's density of states is within 3% of the converged one. The phonons' own mesh wasn't refined. At q = (0, 0, 0.5), q = (0.5, 0, 0.5) and q = (0.5, 0.5, 0.5) in the reciprocal axes of the cell that is given, where a distortion would double the primitive cell, the phonons are merely interpolated, so an instability there could be missed."]}, "run_times": {"this_property": ["r²SCAN single point, 2 runs (9 atoms): 5 s (64 k-points) and 15 s (648 k-points) on 4 vCPUs (Intel Xeon).", "r²SCAN relaxation (9 atoms, 294 k-points, 4 steps): 13 s on 4 vCPUs (Intel Xeon).", "r²SCAN DFPT electron–phonon coupling with its ground state, Boltzmann resistivity and Eliashberg equations (9 atoms, 216 k-points, 8-point q-mesh, 4,096-point fine k- and q-mesh): 16 min on 60 vCPUs (Intel Xeon).", "Together these used 16 vCPU-hours."]}}